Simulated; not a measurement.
{"formula": "CuC10N2H6Br6", "space_group": "P-1", "property": "orbital make-up of the electronic states", "method": {"name": "r²SCAN+rVV10, with Löwdin's projections of the states", "program": "our DFT code", "known_error": "In our tests on 61 crystals, our DFT code and VASP agreed within 0.05 eV on a centre and 1 point on a share nine times in ten, but another choice of orbitals often changes a share by 10 to 60% of itself, and typically moves a centre by 0.1 eV, or by 0.3 for an early metal's d and 0.7 for a metal's p."}, "notes": ["Our DFT code projects the states on free atoms' orbitals, made orthogonal by Löwdin's method, and our own script averages over energy, so counts and shares are approximate.", "A shell's centre is the mean energy of the middle 80% of its filled states, over all its element's atoms, and its marks are the means around their 10% and 90% points. Its count includes its share of the bonds, so a formally empty shell has one too.", "Energies are from the valence-band top, and states are counted down to −12 eV. A shell may have gaps between its marks, so its centre is a mean and needn't be a level. Weight in a distant band can pull a mark far out, and the centre too.", "The shares of the highest filled and the lowest empty state are means over any states that are degenerate with them. Those within 0.3 eV can differ, since a flatter band nearby can outweigh that state.", "The rest of the states lies in shells that aren't named, such as most elements' outer s, or in no orbital, as between the atoms. Most metals' empty p shells aren't projected on, so their neighbours' counts and shares take in part of that weight.", "These states are calculated without spin–orbit coupling, which would split Br 4p.", "The remaining notes are on the crystal's structure and ground state.", "r²SCAN binds monovalent Cu in halides too weakly against divalent Cu and the metal, by 0.3 to 0.5 eV for each Cu atom in our tests against measurement. So it makes the real CuCl, CuBr and CuI unstable, and halides with less Cu too stable.", "Without a U, the gap in r²SCAN+rVV10 of a compound with moments on an open d shell can be several times too narrow.", "r²SCAN+rVV10 can choose the wrong magnetic order, or give one to a crystal that really has none."], "caution": "Some of these results are doubtful; see the notes after them.", "values": {"filled_shells": {"Cu 3d": {"electrons_per_atom": 9.4, "centre_eV": -2.49, "lower_mark_eV": -4.2, "upper_mark_eV": -1.2}, "C 2p": {"electrons_per_atom": 2.7, "centre_eV": -5.82, "lower_mark_eV": -10.5, "upper_mark_eV": -1.9}, "N 2p": {"electrons_per_atom": 3.5, "centre_eV": -5.89, "lower_mark_eV": -10.7, "upper_mark_eV": -2.4}, "H 1s": {"electrons_per_atom": 0.7, "centre_eV": -6.72, "lower_mark_eV": -10.9, "upper_mark_eV": -4.1}, "Br 4p": {"electrons_per_atom": 5.2, "centre_eV": -2.28, "lower_mark_eV": -5.3, "upper_mark_eV": -0.8}}, "shares_within_0.3_eV_of_the_valence_band_top_percent": {"Br 4p": 50, "Cu 3d": 25, "N 2p": 15, "C 2p": 3, "H 1s": 1, "the rest": 6}, "shares_within_0.3_eV_of_the_conduction_band_bottom_percent": {"Cu 3d": 46, "Br 4p": 33, "N 2p": 11, "C 2p": 2, "H 1s": 1, "the rest": 7}, "shares_of_the_highest_filled_state_percent": {"Br 4p": 51, "Cu 3d": 24, "N 2p": 15, "C 2p": 3, "H 1s": 1, "the rest": 6}, "shares_of_the_lowest_empty_state_percent": {"Cu 3d": 47, "Br 4p": 32, "N 2p": 10, "C 2p": 2, "H 1s": 1, "the rest": 7}, "other_spins_edge_below_the_valence_band_top_eV": 0.52, "other_spins_edge_above_the_conduction_band_bottom_eV": 1.52, "top_and_bottom_have_opposite_spins": true}, "structure": {"cell": {"a": 6.276, "b": 7.977, "c": 8.437, "alpha": 105.92, "beta": 94.64, "gamma": 103.35}, "sites": [["Cu", "1a", 0, 0, 0], ["C", "2i", 0.0617, 0.8048, 0.408], ["C", "2i", 0.0946, 0.89, 0.2861], ["C", "2i", 0.1469, 0.306, 0.5994], ["C", "2i", 0.2691, 0.2314, 0.8421], ["C", "2i", 0.3132, 0.3235, 0.7265], ["N", "2i", 0.0655, 0.1275, 0.8353], ["H", "2i", 0.1781, 0.3753, 0.5064], ["H", "2i", 0.1945, 0.8238, 0.5065], ["H", "2i", 0.3954, 0.2391, 0.9412], ["Br", "2i", 0.1307, 0.7502, 0.8339], ["Br", "2i", 0.3733, 0.0405, 0.2816], ["Br", "2i", 0.3977, 0.5298, 0.2536]], "relaxed_in": "r²SCAN+rVV10", "starting_structure": "a measured one from the Crystallography Open Database"}, "ground_state": {"method": "r²SCAN+rVV10", "program": "our DFT code", "energy_above_hull_meV_per_atom": 269, "magnetic_order": "ferromagnetic", "kind_of_order_is_decided_in_this_method": false}, "notes_on_the_results": {"notes": ["What a shell has below the lowest energy that is counted, as in the 2s bands of N, O and F, is left out, so its count can be short. That limit may run through a band here, so the marks and centres of C 2p, N 2p and H 1s may depend on it.", "The remaining notes are on the crystal's structure and ground state.", "The magnetic order is undecided, since the lowest states are too close to rank with confidence."]}, "run_times": {"this_property": ["Our DFT code, r²SCAN+rVV10 single point with density of states (25 atoms, 48 k-points, 504-point k-mesh for the density of states, spin-polarised): 2.2 min on 16 vCPUs (AMD EPYC)."]}}